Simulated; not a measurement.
{"formula": "HgPuO4", "space_group": "P2_1/c", "property": "Bader charges", "method": {"name": "r²SCAN+U (U = 1 eV on Pu), with Bader's analysis of the density", "program": "our DFT code", "known_error": "In our tests on over 100 crystals, our DFT code's and VASP's mean charges of an element differed by 0.01 e in the median, and by about 0.3 e at most, in perchlorates, where our DFT code's match a calculation with all the electrons."}, "notes": ["A Bader charge is not an oxidation state: in a salt it's usually smaller, and in an alloy it also counts how the atoms share the space.", "Our own script averages the atoms' charges, and gives any maximum of the density on a bond between two like atoms of a non-metal or metalloid to those atoms.", "The values leave out spin–orbit coupling.", "The remaining notes are on the crystal's structure and ground state.", "r²SCAN+U can choose the wrong magnetic order, or give one to a crystal that really has none."], "caution": "The crystal's structure or ground state is in some doubt; see the notes after the results.", "structure": {"cell": {"a": 6.643, "b": 5.433, "c": 5.935, "beta": 111.84}, "sites": [["Hg", "2a", 0, 0, 0], ["Pu", "2d", 0.5, 0, 0.5], ["O", "4e", 0.1812, 0.1089, 0.3374], ["O", "4e", 0.4331, 0.7806, 0.8076]], "relaxed_in": "r²SCAN+U (U = 1 eV on Pu)", "starting_structure": "a calculated one from the Alexandria database"}, "values": {"mean_charges_e": {"Hg": 1.07, "Pu": 2.72, "O": -0.95}, "mean_basin_volumes_Å3": {"Hg": 23.7, "Pu": 14.5, "O": 15.3}}, "ground_state": {"method": "r²SCAN+U", "program": "our DFT code", "energy_above_hull_meV_per_atom": 127, "magnetic_order": "ferromagnetic", "kind_of_order_is_decided_in_this_method": false}, "notes_on_the_results": {"notes": ["The remaining notes are on the crystal's structure and ground state.", "The crystal's relaxation moved far from the starting structure.", "The ground state's moments on plutonium are the spins alone, without the orbital moments that spin–orbit coupling brings. The real moments on plutonium, and their order, may be quite different, or they may vanish.", "The magnetic order is undecided, since the lowest states are too close to rank with confidence.", "The gap depends on the order: in r²SCAN+U and on the same k-points, another state, with opposed spins and no net moment, has a gap that is 0.18 eV wider."]}, "run_times": {"this_property": ["Our DFT code, r²SCAN+U single point with Bader charges (12 atoms, 240 k-points, spin-polarised): 52 s on 16 vCPUs (Intel Xeon)."]}}